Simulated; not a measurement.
{"formula": "HgMn4PaS8", "space_group": "R3m", "property": "electric field gradients and quadrupole couplings", "method": {"name": "r²SCAN", "program": "dft", "known_error": "These runs use the DFT code's usual PAW data, as the ground state did."}, "notes": ["The gradients are for atoms at rest. Vzz is the tensor's principal value of largest size. A coupling is the size of eQVzz/h, for the isotope's tabulated quadrupole moment Q (Stone, IAEA, INDC(NDS)-0833, 2021). A site's number counts its element's sites in the structure's order.", "Spin–orbit coupling is left out, which can move the gradients at and beside Hg and Pa. In our tests it moved some heavy elements' by next to nothing, and Bi's in Bi₂Se₃ by over half.", "We haven't compared a gradient at Hg with measurement, so the known error doesn't cover it.", "The gradients are those of the magnetic state, whose order, uneven filling of the orbitals or slight distortion can give a site a gradient or an asymmetry that the structure's symmetry forbids. Where it makes a site's atoms differ, the largest is given. An NQR line leaves out the hyperfine field of that order, which would split it.", "The remaining notes are on the crystal's structure and ground state.", "Few compounds of Pa have been made, so a missing competing phase is likelier than usual.", "Without a U, r²SCAN can turn an insulating sulfide or selenide with moments into a metal, as r²SCAN did GaV₄S₈ in our tests, though most such metals had no gap in HSE06 either.", "r²SCAN can give a metal moments that are too large, or that the real one lacks, and can choose the wrong order."], "caution": "Some of these results are doubtful; see the notes after them.", "structure": {"cell": {"a": 7.447, "c": 18.749}, "sites": [["Hg", "3a", 0, 0, 0], ["Mn", "3a", 0, 0, 0.2747], ["Mn", "9b", 0.1635, 0.8365, 0.4739], ["Pa", "3a", 0, 0, 0.6415], ["S", "3a", 0, 0, 0.4039], ["S", "3a", 0, 0, 0.87], ["S", "9b", 0.1584, 0.8416, 0.7319], ["S", "9b", 0.1706, 0.8294, 0.2209]], "relaxed_in": "r²SCAN", "starting_structure": "a calculated one from the Alexandria database"}, "values": {"sites": {"Hg": {"Vzz_1e21_V_per_m2": -20.8, "asymmetry": 0.0, "Vzz_axis": "along c (towards a neighbouring S)", "isotope": "201Hg", "quadrupole_coupling_size_MHz": 194, "highest_NQR_line_MHz": 97.1}, "Mn1": {"Vzz_1e21_V_per_m2": -2.03, "asymmetry": 0.0, "isotope": "55Mn", "quadrupole_coupling_size_MHz": 16.2, "highest_NQR_line_MHz": 4.86}, "Mn2": {"Vzz_1e21_V_per_m2": -1.31, "asymmetry": 0.35, "isotope": "55Mn", "quadrupole_coupling_size_MHz": 10.5, "highest_NQR_line_MHz": 3.07}, "Pa": {"Vzz_1e21_V_per_m2": null}, "S1": {"Vzz_1e21_V_per_m2": -0.33, "asymmetry": 0.0, "isotope": "33S", "quadrupole_coupling_size_MHz": 0.556, "highest_NQR_line_MHz": 0.278}, "S2": {"Vzz_1e21_V_per_m2": 6.7, "asymmetry": 0.0, "isotope": "33S", "quadrupole_coupling_size_MHz": 11.2, "highest_NQR_line_MHz": 5.62}, "S3": {"Vzz_1e21_V_per_m2": -6.18, "asymmetry": 0.9, "isotope": "33S", "quadrupole_coupling_size_MHz": 10.4, "highest_NQR_line_MHz": 5.85}, "S4": {"Vzz_1e21_V_per_m2": -3.85, "asymmetry": 0.2, "isotope": "33S", "quadrupole_coupling_size_MHz": 6.46, "highest_NQR_line_MHz": 3.25}}}, "ground_state": {"method": "r²SCAN", "program": "dft", "energy_above_hull_meV_per_atom": 33, "magnetic_order": "ferrimagnetic"}, "notes_on_the_results": {"notes": ["In 10²¹ V/m², Vzz comes out as −13.3 (asymmetry 0.00) at Pa. That isn't given as a value, since the f shell may be partly filled, and this calculation can't be relied on for which of its orbitals are filled.", "At Mn1, Mn2, S1, S2, S3 and S4, a coarser mesh of k-points may change the gradient by up to a quarter, or by 0.04 × 10²¹ V/m² where it is small.", "Where the asymmetry is near 1, Vzz's sign and axis say little."]}, "run_times": {"this_property": ["r²SCAN single point with electric field gradients (14 atoms, 9×9×9 k-mesh, spin-polarised): 80 s on 16 vCPUs (Intel Xeon).", "r²SCAN single point with electric field gradients on a coarser k-mesh as a check (14 atoms, 7×7×7 k-mesh, spin-polarised): 4.6 min on 4 vCPUs (Intel Xeon).", "Together these used 40 vCPU-minutes."]}}